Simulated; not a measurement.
{"formula": "CaHf4Rh5", "space_group": "P4/mmm", "property": "Bader charges", "method": {"name": "r²SCAN, with Bader's analysis of the density", "program": "our DFT code", "known_error": "In our tests on over 100 crystals, our DFT code's and VASP's mean charges of an element differed by 0.01 e in the median, and by about 0.3 e at most, in perchlorates, where our DFT code's match a calculation with all the electrons."}, "notes": ["Sites are numbered by element in the order of the structure's list, and are given only where an element's atoms differ by 0.05 e or more.", "A Bader charge is not an oxidation state: in a salt it's usually smaller, and in an alloy it also counts how the atoms share the space.", "Our own script averages the atoms' charges, and gives any maximum of the density on a bond between two like atoms of a non-metal or metalloid to those atoms.", "Electrons between the atoms, as in an electride, count as an atom's unless the density has a maximum there.", "The values leave out spin–orbit coupling."], "structure": {"cell": {"a": 3.25, "c": 17.067}, "sites": [["Ca", "1a", 0, 0, 0], ["Hf", "2g", 0, 0, 0.2093], ["Hf", "2g", 0, 0, 0.4041], ["Rh", "1d", 0.5, 0.5, 0.5], ["Rh", "2h", 0.5, 0.5, 0.1285], ["Rh", "2h", 0.5, 0.5, 0.3132]], "relaxed_in": "r²SCAN", "starting_structure": "a calculated one from the Alexandria database"}, "values": {"mean_charges_e": {"Ca": 1.31, "Hf": 1.65, "Rh": -1.58}, "charges_of_unlike_sites_e": {"Rh1": -1.6, "Rh2": -1.61, "Rh3": -1.55}, "mean_basin_volumes_Å3": {"Ca": 13.9, "Hf": 13.1, "Rh": 22.8}}, "ground_state": {"method": "r²SCAN", "program": "our DFT code", "energy_above_hull_meV_per_atom": 23, "magnetic_order": "none"}, "run_times": {"this_property": ["Our DFT code, r²SCAN single point with Bader charges (10 atoms, 484 k-points): 38 s on 4 vCPUs (AMD EPYC)."]}}